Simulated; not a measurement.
{"formula": "Sc2Se2S", "space_group": "C2/m", "property": "Seebeck coefficient against doping and temperature", "of": {"carriers": "holes"}, "method": {"name": "Boltzmann equation at a constant relaxation time, on r²SCAN's bands with spin–orbit coupling", "program": "The DFT code and BoltzTraP2 26.3.1", "known_error": "In our tests on 18 doped crystals with gaps under 1 eV in r²SCAN, it missed 76 measured coefficients by 24 μV/K in the median, and nine in ten by under 100."}, "notes": ["BoltzTraP2 interpolated the bands from 450 k-points that symmetry leaves distinct, and misses further points near the edges by about 1 meV.", "Each mass is that of one parabolic band with as many holes and the same conductivity or Seebeck coefficient. Those are of the holes alone, and count the undoped crystal's own among them.", "The values without an axis are for grains of all orientations side by side. In so low a symmetry the axes are the conductivity's principal ones, which are found anew at each doping and temperature.", "While one sign of carrier conducts, the coefficient depends on how the relaxation time changes with energy, and not on its length. The second set of values has scattering in proportion to the density of states, which in doped crystals missed measurements by more, nearly always falling short, and sometimes had the wrong sign.", "Doping only moves the Fermi level in the static crystal's bands, which is crude at 10²¹ per cm³. Phonon drag and polarons are left out, and whether the crystal can be so doped or so heated isn't calculated."], "caution": "Some of these results are doubtful; see the notes after them.", "values": {"net_doping_per_cm3": [1e+18, 1e+19, 1e+20, 1e+21], "seebeck_coefficient_microvolt_per_K": {"300 K": [445, 256, 100, 33], "600 K": [550, 354, 173, 67], "900 K": [436, 414, 229, 98]}, "seebeck_coefficient_with_scattering_by_density_of_states_microvolt_per_K": {"300 K": [359, 180, 58, -2], "600 K": [473, 279, 110, 8], "900 K": [446, 336, 154, 23]}, "seebeck_coefficient_by_axis_microvolt_per_K": {"best conducting": {"300 K": [430, 243, 97, 34], "600 K": [539, 344, 176, 75], "900 K": [423, 419, 232, 107]}, "second": {"300 K": [452, 261, 102, 38], "600 K": [554, 358, 167, 68], "900 K": [470, 408, 231, 99]}, "third": {"300 K": [458, 265, 102, 26], "600 K": [556, 360, 176, 55], "900 K": [416, 417, 223, 84]}}, "conductivity_over_relaxation_time_1e18_per_ohm_m_s": {"300 K": [0.053, 0.52, 4.8, 32], "600 K": [0.047, 0.47, 4.4, 31], "900 K": [0.054, 0.42, 4.0, 30]}, "conductivity_over_relaxation_time_by_axis_1e18_per_ohm_m_s": {"best conducting": {"300 K": [0.061, 0.59, 5.0, 34], "600 K": [0.05, 0.49, 4.5, 34], "900 K": [0.054, 0.43, 4.1, 33]}, "second": {"300 K": [0.051, 0.51, 4.9, 34], "600 K": [0.048, 0.47, 4.5, 33], "900 K": [0.054, 0.42, 4.0, 32]}, "third": {"300 K": [0.046, 0.47, 4.6, 28], "600 K": [0.044, 0.44, 4.2, 27], "900 K": [0.053, 0.41, 3.8, 25]}}, "undoped_seebeck_coefficient_microvolt_per_K": {"600 K": -95, "900 K": -84}, "undoped_seebeck_coefficient_with_scattering_by_density_of_states_microvolt_per_K": {"600 K": 266, "900 K": 142}, "undoped_seebeck_coefficient_by_axis_microvolt_per_K": {"best conducting": {"600 K": -168, "900 K": -134}, "second": {"600 K": -105, "900 K": -106}, "third": {"600 K": -1, "900 K": -2}}, "undoped_conductivity_over_relaxation_time_1e18_per_ohm_m_s": {"600 K": 0.00097, "900 K": 0.034}, "undoped_conductivity_over_relaxation_time_by_axis_1e18_per_ohm_m_s": {"best conducting": {"600 K": 0.001, "900 K": 0.037}, "second": {"600 K": 0.00099, "900 K": 0.035}, "third": {"600 K": 0.00089, "900 K": 0.031}}, "undoped_carriers_of_each_sign_per_cm3": {"600 K": 9600000000000000.0, "900 K": 3.7e+17}, "fermi_level_below_the_valence_band_top_eV": {"300 K": [-0.06, 0.0, 0.11, 0.37], "600 K": [-0.19, -0.07, 0.08, 0.36], "900 K": [-0.34, -0.17, 0.03, 0.33]}, "conductivity_mass_in_electron_masses": {"300 K": [0.53, 0.54, 0.58, 0.88], "600 K": [0.6, 0.6, 0.64, 0.9], "900 K": [0.67, 0.67, 0.7, 0.94]}, "seebeck_mass_in_electron_masses": {"300 K": [0.69, 0.71, 0.78, 1.1], "600 K": [0.77, 0.78, 0.81, 1.1], "900 K": [0.85, 0.85, 0.88, 1.2]}, "highest_power_factor_over_relaxation_time_1e10_W_per_m_K2_s": {"300 K": 5.0, "600 K": 14, "900 K": 29}, "doping_at_that_power_factor_per_cm3": {"300 K": 6e+19, "600 K": 1e+21, "900 K": 1e+21}, "seebeck_coefficient_at_that_power_factor_microvolt_per_K": {"300 K": 129, "600 K": 67, "900 K": 98}, "with_a_coefficient_of_at_least_100_microvolt_per_K": {"highest_power_factor_over_relaxation_time_1e10_W_per_m_K2_s": {"600 K": 14, "900 K": 28}, "doping_at_that_power_factor_per_cm3": {"600 K": 2e+20, "900 K": 9e+20}, "seebeck_coefficient_at_that_power_factor_microvolt_per_K": {"600 K": 131, "900 K": 100}}, "gap_of_these_bands_eV": 0.91}, "structure": {"cell": {"a": 6.524, "b": 11.458, "c": 6.487, "beta": 107.19}, "sites": [["Sc", "2a", 0, 0, 0], ["Sc", "2d", 0, 0.5, 0.5], ["Sc", "4g", 0, 0.3376, 0], ["Se", "8j", 0.2422, 0.164, 0.252], ["S", "4i", 0.2746, 0, 0.7685]], "relaxed_in": "r²SCAN", "starting_structure": "a calculated one, made by putting other elements into a structure from the Materials Project or the Crystallography Open Database and relaxing it with the learned potential PET-OMat"}, "ground_state": {"method": "r²SCAN", "program": "dft", "energy_above_hull_meV_per_atom": 8, "magnetic_order": "none"}, "notes_on_the_results": {"notes": ["The undoped crystal's own electrons and holes change the coefficient by 10 μV/K or more up to 10¹⁸ per cm³ at 900 K, and the second set's often at heavier doping and lower temperature too. Those values hang on the gap, and on giving electrons and holes the same relaxation time. r²SCAN usually makes a gap too narrow. HSE06 gives these bands a gap of 1.41 eV.", "The bands have a gap of 0.91 eV, against a gap of 1.01 eV without spin–orbit coupling.", "Within 0.3 eV of their top, the valence bands have maxima at Γ (one valley) and at Γ (one valley, 0.03 eV lower).", "The undoped values hang on the gap, and the coefficient above all on the assumption that electrons and holes have the same relaxation time. At 600 and 900 K the two sets disagree even in its sign, so the bands alone don't settle it. At 600 K they hold only for a perfect crystal, since a real one's defects can outnumber so few carriers. At 300 K the gap is too wide for the sums to give them.", "The highest power factor is sought among the dopings of 10¹⁷ to 10²¹ per cm³ that give the coefficient the carriers' own sign, and leave the Fermi level within 0.5 eV of the gap. At 600 and 900 K it is still rising at one of those limits. At 600 and 900 K its coefficient is under 100 μV/K in size, so the carriers' own conduction of heat would leave a poor thermoelectric.", "The remaining notes are on the crystal's structure and ground state.", "At its size, the gap in r²SCAN is typically 20 to 40% too narrow, by our tests, and can be under half the real one."]}, "run_times": {"this_property": ["r²SCAN+SOC single point with band energies (10 atoms, 36 k-points, bands at 63 k-points): 55 s on 4 vCPUs (Intel Xeon 6975P-C).", "r²SCAN+SOC single point with band energies, 2 runs (10 atoms, 36 k-points): 36 s (bands at 213 k-points) and 37 s (bands at 214 k-points) on 16 vCPUs.", "BoltzTraP2, band interpolation and Boltzmann transport (10 atoms, 6 bands, 450 irreducible k-points): 5 s on 4 vCPUs (AMD EPYC).", "BoltzTraP2, band interpolation and search for valleys (10 atoms, 6 bands, 450 irreducible k-points): 4 s on 4 vCPUs (AMD EPYC).", "Together these used 24 vCPU-minutes."]}}